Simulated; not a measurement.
{"formula": "Ta3MoMn2", "space_group": "P4/mmm", "property": "magnetic moments under pressure", "method": {"name": "r²SCAN, from cells of slightly less and more volume with the shape and atoms relaxed, at 0 K", "program": "dft", "known_error": "In our tests of r²SCAN on three strongly magnetic metals, the net moment's fall with pressure was within 12% of the measured one in two of them, but three times too small in YFe₂, and in 29 crystals whose d ln m/d ln V was 1 or more, another meta-GGA found no magnetic order in half, and typically differed by a factor of two in the rest."}, "notes": ["The values leave out spin–orbit coupling."], "caution": "The crystal's structure or ground state is in some doubt; see the notes after the results.", "structure": {"cell": {"a": 3.104, "c": 9.359}, "sites": [["Ta", "1a", 0, 0, 0], ["Ta", "2g", 0, 0, 0.3239], ["Mo", "1d", 0.5, 0.5, 0.5], ["Mn", "2h", 0.5, 0.5, 0.1605]], "relaxed_in": "r²SCAN", "starting_structure": "a calculated one from the Alexandria database"}, "values": {"log_moment_slope_with_log_volume": 11.5, "hydrostatic_bulk_modulus_GPa": 242}, "ground_state": {"method": "r²SCAN", "program": "dft", "energy_above_hull_meV_per_atom": 53, "magnetic_order": "ferromagnetic", "kind_of_order_is_decided_in_this_method": false}, "notes_on_the_results": {"notes": ["With 2% less and more volume (steps of 0.02 in ln V), and the shape and atoms relaxed, in the same magnetic order, the pressure changes by +5.01 and −4.66 GPa, which is a bulk modulus of 242 GPa. Each 1% of volume changes a by 0.33% and c by 0.33%.", "The integral of the spin density's size, which is 0.12 μB per atom, changes by −24.83% when squeezed and by +21.00% when stretched, so d ln m/d ln V is 11.46. The net moment changes by −0.063 and +0.041 μB per formula unit.", "The remaining notes are on the crystal's structure and ground state.", "The magnetic order is undecided, since the lowest states are too close to rank with confidence. DFT often gives a metal weak moments that the real one lacks, so this one's may not be real."]}, "run_times": {"this_property": ["r²SCAN relaxation in a fixed cell, 5 runs (6 atoms, 968 k-points, spin-polarised): from 9 s (1 step) to 16 s (3 steps) on 16 vCPUs (Intel Xeon), summing to 66 s."]}}